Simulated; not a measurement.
{"formula": "HfTiIn2", "space_group": "P4/mmm", "property": "orbital make-up of the electronic states", "method": {"name": "r²SCAN, with Löwdin's projections of the states", "program": "our DFT code", "known_error": "In our tests on 61 crystals, our DFT code and VASP agreed within 0.05 eV on a centre and 1 point on a share nine times in ten, but another choice of orbitals often changes a share by 10 to 60% of itself, and typically moves a centre by 0.1 eV, or by 0.3 for an early metal's d and 0.7 for a metal's p."}, "notes": ["Our DFT code projects the states on free atoms' orbitals, made orthogonal by Löwdin's method, and our own script averages over energy, so counts and shares are approximate.", "A shell's centre is the mean energy of the middle 80% of its filled states, over all its element's atoms, and its marks are the means around their 10% and 90% points. Its count includes its share of the bonds, so a formally empty shell has one too.", "Energies are from the Fermi level, and states are counted down to −17 eV. A shell may have gaps between its marks, so its centre is a mean and needn't be a level. Weight in a distant band can pull a mark far out, and the centre too.", "Densities of states are of both spins, and are converged to about 5%, except beside narrow peaks and in dips. Those at the Fermi level are averaged over about 0.1 eV, so beside a steep edge they take in its tail.", "The rest of the states lies in shells that aren't named, such as most elements' outer s, or in no orbital, as between the atoms. Most metals' empty p shells aren't projected on, so their neighbours' counts and shares take in part of that weight.", "These states are calculated without spin–orbit coupling, which would split Hf 5d and In 5p.", "The remaining notes are on the crystal's structure and ground state.", "r²SCAN can give a metal moments that are too large, or that the real one lacks, and can choose the wrong order."], "caution": "The crystal's structure or ground state is in some doubt; see the notes after the results.", "structure": {"cell": {"a": 3.052, "c": 8.741}, "sites": [["Hf", "1a", 0, 0, 0], ["Ti", "1b", 0, 0, 0.5], ["In", "2h", 0.5, 0.5, 0.2583]], "relaxed_in": "r²SCAN", "starting_structure": "a calculated one from the Alexandria database"}, "values": {"filled_shells": {"Hf 5d": {"electrons_per_atom": 3.1, "centre_eV": -1.88, "lower_mark_eV": -5.4, "upper_mark_eV": -0.4}, "Ti 3d": {"electrons_per_atom": 2.9, "centre_eV": -1.44, "lower_mark_eV": -3.8, "upper_mark_eV": -0.3}, "In 5s": {"electrons_per_atom": 1.0, "centre_eV": -6.4, "lower_mark_eV": -8.9, "upper_mark_eV": -3.0}, "In 5p": {"electrons_per_atom": 2.4, "centre_eV": -3.23, "lower_mark_eV": -7.2, "upper_mark_eV": -1.1}}, "states_at_the_fermi_level_per_eV_per_atom": 0.51, "mean_states_per_eV_per_atom_in_ranges_from_the_fermi_level": {"−1.5 to 0 eV": 0.68, "−0.3 to 0 eV": 0.48, "0 to 0.3 eV": 0.57, "0 to 1.5 eV": 0.81}, "shares_at_the_fermi_level_percent": {"Ti 3d": 41, "Hf 5d": 38, "In 5p": 14, "In 5s": 1, "the rest": 6}, "states_at_the_fermi_level_per_eV_per_atom_of_its_element": {"Hf 5d": 0.76, "Ti 3d": 0.84, "In 5s": 0.013, "In 5p": 0.14}}, "ground_state": {"method": "r²SCAN", "program": "our DFT code", "energy_above_hull_meV_per_atom": 7, "magnetic_order": "antiferromagnetic"}, "notes_on_the_results": {"notes": ["Within 1.5 eV of the Fermi level the density of states, per eV and atom and averaged over about 0.1 eV, is highest (1.26) at the upper end of that range. Within 1.5 eV of the Fermi level it is lowest (0.44) at −0.10 eV.", "The remaining notes are on the crystal's structure and ground state.", "In its magnetic order, a distortion strains the crystal by up to 0.3%, which is averaged out in the structure that is given."]}, "run_times": {"this_property": ["Our DFT code, r²SCAN single point with density of states (8 atoms, 288 k-points, 1,848-point k-mesh for the density of states, spin-polarised): 73 s on 16 vCPUs (AMD EPYC)."]}}